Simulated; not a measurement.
{"material": "ZnO with Li on 16.7% of the cation sites and In on 16.7% of the cation sites, stress-free", "series": ["ZnO with 8 Li on cation sites and 8 X on cation sites, in a cell of 48 formula units, stress-free: the element X changes", "ZnO with n Li on cation sites and n In on cation sites, in a cell of 48 formula units, stress-free: the number n changes"], "method": "Plane-wave PAW DFT in our DFT code, with static nuclei, in a neutral periodic cell of 48 formula units, Zn32Li8In8O48. Structures were searched with the learned potential PET-MAD, which also proposed the steps, and relaxed on r²SCAN+rVV10's forces at the k-point (¼, ¼, ¼). Values in r²SCAN, PBEsol and LDA are each relaxed again in that functional, on its own lattice, and HSE06's are single points on the r²SCAN+rVV10 structures. Energies, gaps and charges are taken on four k-points that include Γ, after a search for lower electronic states, which also tries spin in the main method, and in the others if the gap is narrow. A gap is between the last filled and the first empty level there, a defect's included. The smooth cutoff is centred at 570 eV, or 510 eV in HSE06. The cell's size and c/a are free, and it keeps its hexagonal shape. The cations are in one fixed quasi-random arrangement. Coordinations are Hoppe's effective ones, with their weighted bond lengths. The dopants' and vacancies' sites aren't searched again in the reversed state, so it can differ in energy. Uniform reversal is a climbing elastic band on which the columns of atoms along c are held in step. The atoms are otherwise free. A barrier is its top over the starting state. That top wasn't tested for a second unstable direction, so a lower way may lie beside it. The polarisation is half the charge that a reversal moves along c, by Berry phases. Those phases, and the images' and the reversed state's energies, are at (¼, ¼, ¼). The steepest slope is the field along c at which the band's own path would run downhill throughout. Nothing is relaxed in a field, so it only estimates the intrinsic coercive field. Real films switch by nuclei and moving walls, at lower fields. The free path holds no atoms, and its barrier depends on the cell's size. It was searched with PET-MAD, on which its way between the saddles rests. The other methods have only the saddle that is highest in the main one.", "known_errors": ["The checks against measurements give mean differences, for r²SCAN+rVV10 unless another method is named. Our marks were set beforehand. A value's is in brackets, and changes between compositions or stresses have to be within 50% of their size, with 80% going the right way.", "The polarisation, against the remanent one of AlScN, AlBN, AlYN, AlGdN, GaScN and ZnMgO films: 7% off on 15 values (mark 10%); the changes are 37% off; 6 of 6 go the right way. This met our marks.", "The steepest slope of a uniform reversal's energy against its polarisation, in stress-free cells, against alloy films' coercive fields: 4.0 times as large on 9 values (mark 50%). This missed our marks. In clamped AlScN it's 6 times. Films switch by nuclei and moving walls.", "That slope's relative changes, against those of coercive fields: the changes are 39% off; 12 of 14 go the right way. This met our marks.", "Barriers have no measured values. Other dopants weren't checked, nor the effects of vacancies.", "VASP's r²SCAN+rVV10 differs by 1% on 6 barriers (of 228 meV per formula unit on average).", "In undoped crystals, on 24 barriers (of 409 meV per formula unit on average), the differences from the RPA are 3% for r²SCAN+rVV10, 4% for r²SCAN, 8% for PBEsol, 4% for LDA and 2% for HSE06.", "The free path is searched twice, the second time harder, and the lower sound one is kept. ", "Our DFT code warns that the Berry phases' mesh is coarse, but 2×2×4 k-points changed 7 polarisations by 0.2% at most.", "Another quasi-random arrangement of the dopants changed 12 uniform barriers by 4% on average, and 19 meV per formula unit at most."], "starting_state": {"r²SCAN+rVV10": {"a_A": 3.285, "c_A": 5.126, "c_over_a": 1.56, "mean_u": 0.39, "least_and_most_buckling_of_a_column_A": [0.38, 0.65], "volume_per_cation_site_A3": 23.95, "by_element": {"Zn": {"coordination": 3.9, "bond_A": 1.965, "bader_charge_e": 1.28}, "Li": {"coordination": 3.9, "bond_A": 1.962, "bader_charge_e": 0.89}, "In": {"coordination": 4.0, "bond_A": 2.067, "bader_charge_e": 1.84}, "O": {"coordination": 3.9, "bond_A": 1.986, "bader_charge_e": -1.31}}}, "gap_eV": {"r²SCAN+rVV10": 0.74, "HSE06": 1.86}}, "uniform_reversal": {"by the layered hexagonal structure": {"motion": "Each buckled layer flattens, and buckles the other way.", "barrier_meV_per_formula_unit": {"r²SCAN+rVV10": 44.2, "r²SCAN": 51.9, "PBEsol": 56.4, "LDA": 55.9, "HSE06": 60.7}, "polarisation_uC_per_cm2": {"r²SCAN+rVV10": 75.7, "r²SCAN": 76.2, "PBEsol": 77.9, "LDA": 79.4}, "steepest_slope_as_a_field_there_and_back_MV_per_cm": {"r²SCAN+rVV10": [7.5, 6.5], "r²SCAN": [8.4, 7.4], "PBEsol": [8.8, 8.0], "LDA": [9.1, 8.0]}, "reversed_state's_energy_meV_per_formula_unit": {"r²SCAN+rVV10": -0.5, "r²SCAN": -0.7, "PBEsol": -0.4, "LDA": -0.7}, "r²SCAN+rVV10": {"anions'_mean_travel_against_the_cations_A": 1.133, "effective_charge_of_an_anion_over_that_travel_e": -2.0, "images": {"charge_switched_uC_per_cm2": [0.0, 6.7, 14.8, 24.9, 37.4, 53.0, 69.3, 95.0, 112.5, 125.8, 136.5, 144.8, 151.4], "energy_meV_per_formula_unit": [0.0, 2.7, 10.5, 21.8, 33.7, 42.4, 44.5, 40.1, 30.5, 19.8, 9.7, 2.2, -0.5], "largest_force_left_eV_per_A": 0.03}}, "top": {"r²SCAN+rVV10": {"a_A": 3.464, "c_A": 4.467, "c_over_a": 1.29, "mean_u": 0.492, "least_and_most_buckling_of_a_column_A": [-0.03, 0.05], "volume_per_cation_site_A3": 23.21, "by_element": {"Zn": {"coordination": 4.2, "bond_A": 2.016, "bader_charge_e": 1.3}, "Li": {"coordination": 4.1, "bond_A": 2.04, "bader_charge_e": 0.9}, "In": {"coordination": 4.7, "bond_A": 2.103, "bader_charge_e": 1.87}, "O": {"coordination": 4.3, "bond_A": 2.041, "bader_charge_e": -1.33}}}, "gap_eV": {"r²SCAN+rVV10": 0.62, "HSE06": 1.72}}}}, "lowest_free_path_found": {"search": "PET-MAD relaxed 10 paths, towards 1 reversed state. The one that was kept, by its r²SCAN+rVV10 top, began as the route by the layered hexagonal structure, taken by single columns. It has 14 high summits in PET-MAD, of which r²SCAN+rVV10 refined 1.", "barrier_meV_per_formula_unit": {"r²SCAN+rVV10": 35.2, "r²SCAN": 33.4, "PBEsol": 33.5, "LDA": 36.8, "HSE06": 32.5}, "r²SCAN+rVV10": {"barrier_eV_per_cell": 1.69, "barrier_over_the_lowest_uniform_one": 0.8, "columns_at_the_top": {"under a fifth of the way": 5, "on their way": 3, "over four fifths of the way": 16}}, "top": {"r²SCAN+rVV10": {"a_A": 3.331, "c_A": 5.018, "c_over_a": 1.507, "mean_u": 0.5439, "least_and_most_buckling_of_a_column_A": [-0.59, 0.55], "volume_per_cation_site_A3": 24.11, "by_element": {"Zn": {"coordination": 3.8, "bond_A": 1.959, "bader_charge_e": 1.28}, "Li": {"coordination": 3.8, "bond_A": 1.966, "bader_charge_e": 0.89}, "In": {"coordination": 4.3, "bond_A": 2.092, "bader_charge_e": 1.86}, "O": {"coordination": 3.9, "bond_A": 1.987, "bader_charge_e": -1.31}}}, "gap_eV": {"r²SCAN+rVV10": 0.86, "HSE06": 1.96}}}, "changes": {"from": "ZnO, stress-free", "the barrier to uniform reversal by the layered hexagonal structure, in meV per formula unit": {"r²SCAN+rVV10": -63.4, "r²SCAN": -66.9, "PBEsol": -65.3, "LDA": -68.5, "HSE06": -70.5, "methods_agree_on_the_sign": "yes"}, "the barrier on the lowest free path found, in meV per formula unit": {"r²SCAN+rVV10": -31.7, "r²SCAN": -28.5, "PBEsol": -26.3, "LDA": -30.4, "HSE06": -23.2, "methods_agree_on_the_sign": "yes"}, "the polarisation that reverses by the layered hexagonal structure, in μC/cm²": {"r²SCAN+rVV10": -9.7, "r²SCAN": -8.7, "PBEsol": -7.7, "LDA": -8.9, "methods_agree_on_the_sign": "yes"}}, "r²SCAN+rVV10_structure_at_the_top_by_the_layered_hexagonal_structure": {"cell_A": [[10.391, 0.0, 0.0], [0.0, 11.999, 0.0], [0.0, 0.0, 8.934]], "fractional_positions": {"Zn": "0.9903 0.0032 0.9742; 0.1679 0.2429 0.9771; 0.0050 0.1654 0.2260; 0.9881 0.0030 0.4747; 0.1682 0.2429 0.4742; 0.0011 0.1692 0.7237; 0.1731 0.4052 0.7241; 0.9981 0.6697 0.2252; 0.1687 0.9401 0.2255; 0.0010 0.4976 0.4800; 0.9894 0.6652 0.7252; 0.1708 0.9601 0.7235; 0.3284 0.1639 0.2298; 0.5006 0.4074 0.2226; 0.5001 0.2422 0.4841; 0.3368 0.4956 0.9679; 0.5056 0.7593 0.9521; 0.4949 0.9282 0.2119; 0.5074 0.7619 0.4965; 0.4950 0.9270 0.7351; 0.8302 0.2356 0.9674; 0.6632 0.1548 0.2240; 0.6624 0.9924 0.4720; 0.8296 0.2393 0.4832; 0.6644 0.1559 0.7223; 0.8277 0.4096 0.7249; 0.6597 0.5014 0.9547; 0.8307 0.9210 0.2067; 0.6649 0.5007 0.4947; 0.8322 0.7570 0.4797; 0.6702 0.6704 0.7299; 0.8278 0.9170 0.7426", "Li": "0.1695 0.4062 0.2291; 0.3376 0.0052 0.9678; 0.3433 0.0099 0.4807; 0.3319 0.1645 0.7190; 0.5037 0.4119 0.7268; 0.3428 0.6597 0.7210; 0.6652 0.9915 0.9757; 0.8343 0.7576 0.9706", "In": "0.0054 0.4965 0.9719; 0.1680 0.7643 0.9579; 0.1656 0.7634 0.4895; 0.4971 0.2427 0.9600; 0.3369 0.6668 0.2197; 0.3364 0.4901 0.4848; 0.8306 0.4076 0.2286; 0.6713 0.6716 0.2170", "O": "0.9967 0.0022 0.2210; 0.1612 0.2501 0.2212; 0.9969 0.1681 0.4723; 0.1578 0.4137 0.4768; 0.9930 0.0036 0.7195; 0.1638 0.2463 0.7201; 0.9985 0.1686 0.9687; 0.1762 0.4125 0.9649; 0.0002 0.5030 0.2156; 0.1629 0.7574 0.2203; 0.0000 0.6621 0.4687; 0.1594 0.9303 0.4725; 0.9943 0.4966 0.7285; 0.1619 0.7387 0.7220; 0.9989 0.6696 0.9730; 0.1621 0.9315 0.9673; 0.3330 0.0016 0.2225; 0.5054 0.2462 0.2134; 0.3353 0.1768 0.4583; 0.5118 0.4109 0.4617; 0.3382 0.0070 0.7160; 0.5092 0.2503 0.7251; 0.3261 0.1645 0.9806; 0.5002 0.4200 0.9786; 0.3350 0.4941 0.2259; 0.5015 0.7581 0.2189; 0.3370 0.6691 0.4661; 0.4975 0.9161 0.4670; 0.3335 0.4960 0.7162; 0.5041 0.7461 0.7226; 0.3345 0.6636 0.9804; 0.4978 0.9158 0.9708; 0.6661 0.9950 0.2287; 0.8316 0.2381 0.2207; 0.6657 0.1645 0.4682; 0.8338 0.4157 0.4682; 0.6669 0.9954 0.7101; 0.8305 0.2488 0.7208; 0.6708 0.1576 0.9708; 0.8274 0.4103 0.9766; 0.6623 0.4979 0.2184; 0.8423 0.7547 0.2304; 0.6662 0.6646 0.4638; 0.8326 0.9165 0.4675; 0.6735 0.5033 0.7236; 0.8326 0.7495 0.7112; 0.6670 0.6649 0.9770; 0.8352 0.9148 0.9721"}}, "run_times": ["one route's r²SCAN+rVV10 relaxations and elastic bands in our DFT code, with starts and steps from PET-MAD (96 atoms): 623 s on 8 vCPUs (AMD EPYC 9755).", "a search for paths with PET-MAD, and its r²SCAN+rVV10 saddles in our DFT code, 2 runs (96 atoms): 2,471 to 5,574 s each on 16 vCPUs (AMD EPYC 9755).", "r²SCAN+rVV10 single points in our DFT code, with a search for lower electronic states and Bader charges (96 atoms): 739 s on 8 vCPUs (AMD EPYC 9755).", "the phases, bands and saddle relaxed again in r²SCAN, in our DFT code, with steps from PET-MAD (96 atoms): 574 s on 8 vCPUs (AMD EPYC 9755).", "r²SCAN single points in our DFT code, with a search for lower electronic states (96 atoms): 351 s on 8 vCPUs (AMD EPYC 9755).", "the phases, bands and saddle relaxed again in PBEsol, in our DFT code, with steps from PET-MAD (96 atoms): 405 s on 8 vCPUs (AMD EPYC 9755).", "PBEsol single points in our DFT code, with a search for lower electronic states (96 atoms): 637 s on 8 vCPUs (AMD EPYC 9755).", "the phases, bands and saddle relaxed again in LDA, in our DFT code, with steps from PET-MAD (96 atoms): 494 s on 8 vCPUs (AMD EPYC 9755).", "LDA single points in our DFT code, with a search for lower electronic states (96 atoms): 531 s on 8 vCPUs (AMD EPYC 9755).", "HSE06 single points in our DFT code, with a search for lower electronic states (96 atoms): 122 s on one H100.", "r²SCAN+rVV10 single points in our DFT code, with a search for lower electronic states and Berry phases (96 atoms): 207 s on 8 vCPUs (AMD EPYC 9755).", "r²SCAN single points in our DFT code, with a search for lower electronic states and Berry phases (96 atoms): 238 s on 8 vCPUs (AMD EPYC 9755).", "PBEsol single points in our DFT code, with a search for lower electronic states and Berry phases (96 atoms): 143 s on 8 vCPUs (AMD EPYC 9755).", "LDA single points in our DFT code, with a search for lower electronic states and Berry phases (96 atoms): 174 s on 8 vCPUs (AMD EPYC 9755)."]}